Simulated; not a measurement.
{"formula": "BaLa2PtO5", "space_group": "P4/mbm", "property": "point defect", "of": {"defect": "La on Ba's site"}, "method": {"name": "DD-RSH-CAM supercell at one k-point, with the atoms held where r²SCAN left them after a search in PBEsol, and corrected for its size", "program": "VASP 6.6.1, with our DFT code for the band gap and the permittivities, and pydefect 0.10.1 for the correction", "known_error": "This sort of defect wasn't checked systematically, but donors' levels deeper than 0.1 eV were 0.4 eV from measured ones on average, and anion vacancies' 0.2 eV."}, "notes": ["Charges from +1 to −1 were calculated, in a supercell of 72 atoms whose images lie 11.4 Å apart. There, at one mean-value k-point, away from Γ, VASP relaxed eleven defect structures with PBEsol, and then, with r²SCAN, the best at each charge that the defect held. A relaxation stops, often at its first step in the second functional, once it is predicted to gain under 4 meV more in the first or 8 meV in the second, and that gain is counted. One that runs out of steps may have up to 50 meV left. The size correction (after Kumagai and Oba) uses a static permittivity of 27 to 31 by axis.", "Where La has a partly filled d or f shell, its levels are less sure, since its structures and spins come from semilocal functionals, and a hybrid too can misplace such a shell. Much of the conduction-band bottom lies on La, whose 4f levels r²SCAN misplaces, so the defect's levels are less sure than usual.", "This La has its usual valence at a charge of +1, so at −1 the last electrons may be trapped on the host's atoms beside it. Only the nearest neighbours are listed, so longer bonds may be left out.", "The remaining notes are on the crystal's structure and ground state.", "In our tests on compounds of Rh, Ir, Pd, Pt or Au with oxygen or a halogen, the gap in r²SCAN was typically 30 to 50% narrower than HSE06's, which may itself be too wide.", "With spin–orbit coupling a gap in r²SCAN is usually too narrow, so it needn't be nearer the real one than the gap without."], "values": {"host_band_gap_eV": 4.59, "stable_charges": [1, -1], "transition_levels": [{"charges": "+1/-1", "above_valence_band_eV": 3.78, "below_conduction_band_eV": 0.81}]}, "structure": {"cell": {"a": 6.908, "c": 5.945}, "sites": [["Ba", "2a", 0, 0, 0], ["La", "4h", 0.1753, 0.6753, 0.5], ["Pt", "2d", 0, 0.5, 0], ["O", "2b", 0, 0, 0.5], ["O", "8k", 0.3586, 0.8586, 0.2464]], "relaxed_in": "r²SCAN", "starting_structure": "a measured one from the Crystallography Open Database"}, "ground_state": {"method": "r²SCAN", "program": "our DFT code", "energy_above_hull_meV_per_atom": 0, "magnetic_order": "none"}, "notes_on_the_results": {"notes": ["VASP then ran DD-RSH-CAM on four of the defect's structures and on the perfect cell, with the atoms held. Those are the states that were stable in r²SCAN or might become so, with any other spin that lay lowest in PBEsol but that neither of the two could hold, and the hybrid hasn't tested any other charge. The valence-band top is the perfect cell's highest level, moved by r²SCAN's step from its k-point to the true top, and the gap of 4.6 eV is DD-RSH-CAM's by our DFT code. These values leave out spin–orbit coupling, which narrows the ground state's gap by 0.14 eV. DD-RSH-CAM's share of exact exchange falls from 100% at short range to 19% at long range, which is the inverse of the crystal's electronic permittivity, and is half way between at 0.3 Å. Where a band edge is made of d levels whose shell isn't full, DD-RSH-CAM's gap can be far too wide: by 1 to 3 eV in the monoxides from MnO to NiO (Liu et al., 2020, J. Phys.: Condens. Matter 32, 015502). In our tests it is 0.7 eV too wide in TiO₂, whose shell is empty, and in LiCoO₂, whose cobalt has no moment, it is 6.5 eV where HSE06 gives 4.2.", "As the Fermi level rises through the gap, the defect's charge goes from +1 to −1. (+1/−1) lies 3.78 eV above the valence-band top and 0.81 eV below the conduction-band bottom. It takes more than one electron at once (negative U), and there the charge 0 lies 0.21 eV higher.", "Counting from the valence-band top, the study from r²SCAN's energies, in HSE06's gap of 3.7 eV, has (+1/0) at 2.83 eV; (0/−1) unsettled at 3.12 eV. That puts (+1/0) 0.84 eV below HSE06's conduction-band bottom. That study's energy at a charge of 0 isn't plain r²SCAN's, whose self-interaction tends to spread a carrier. The trapped electron's energy is taken from its orbital, as calculated in the same structure without that carrier.", "At a charge of +1, it has 5 O at 2.39 to 2.61 Å and 4 Pt at 3.43 Å, where Ba had 10 O at 2.97 to 3.04 Å and 4 Pt at 3.45 Å (of which 5 O are now 3.29 to 3.53 Å away), and lies 0.5 Å off the site. At a charge of −1, it has 6 O at 2.45 to 3.00 Å and 3 Pt at 2.95 to 3.47 Å, where Ba had 10 O at 2.97 to 3.04 Å and 4 Pt at 3.45 Å (of which 1 Pt is now 3.70 Å away and 4 O are now 3.26 to 3.62 Å away), and lies 0.3 Å off the site.", "With self-interaction taken out, the study in r²SCAN traps an electron 0.84 eV from the conduction-band bottom, at a charge of 0. Methods can differ by half an eV or more on such a carrier, even on one structure."]}, "run_times": {"this_property": ["Our DFT code, r²SCAN DFPT permittivity and Born charges with their ground state (18 atoms, 36 k-points, further k-points of its own for the field's response): 19 s on 16 vCPUs (AMD EPYC).", "Our DFT code, RPA@r²SCAN dielectric matrix at one q-point with its ground state (18 atoms, 2 k-points, 1,183 empty bands, 150 eV screening cutoff): 22 s on 16 vCPUs (AMD EPYC).", "Our DFT code, DD-RSH-CAM single point (18 atoms, 36 k-points): 52 s on 16 vCPUs (AMD EPYC).", "Our DFT code, DD-RSH-CAM's screened stand-in single point with band energies (18 atoms, 36 k-points, bands at 4 k-points): 2.1 min on 16 vCPUs (AMD EPYC).", "Our DFT code, r²SCAN single point (18 atoms, 36 k-points): 10 s on 4 vCPUs (AMD EPYC).", "Our DFT code, HSE06 single point with band energies (18 atoms, 36 k-points, bands at 4 k-points): 2.1 min on 16 vCPUs (AMD EPYC).", "Our DFT code, r²SCAN single point with band energies (18 atoms, 5×5×5 k-mesh, bands at 4 k-points): 15 s on 4 vCPUs (AMD EPYC).", "Our DFT code, r²SCAN DFPT Γ-point phonons, permittivity and Born charges with their ground state (18 atoms, 36 k-points, further k-points of its own for the field's response): 43 s on 16 vCPUs (AMD EPYC).", "pydefect, finite-size charge corrections, 18 runs: 2 to 3 s each on 4 vCPUs (AMD EPYC), summing to 42 s.", "Its runs, timed or not, include those on the perfect crystal, and the semilocal search for the defect's structures."]}}